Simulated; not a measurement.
{"formula": "Ca3LaAl8", "space_group": "R3m", "property": "electric field gradients and quadrupole couplings", "method": {"name": "r²SCAN", "program": "dft", "known_error": "In our tests on 74 crystals, 83 quadrupole couplings of various elements lay typically 10% from the measured ones, and within 25% four times in five, though small ones can be far off."}, "notes": ["The gradients are for atoms at rest. Vzz is the tensor's principal value of largest size. A coupling is the size of eQVzz/h, for the isotope's tabulated quadrupole moment Q (Stone, IAEA, INDC(NDS)-0833, 2021). A site's number counts its element's sites in the structure's order."], "caution": "Some of these results are doubtful; see the notes after them.", "values": {"sites": {"Ca1": {"Vzz_1e21_V_per_m2": 0.05, "asymmetry": 0.0, "isotope": "43Ca", "quadrupole_coupling_size_MHz": 0.048, "highest_NQR_line_MHz": 0.01}, "Ca2": {"Vzz_1e21_V_per_m2": 0.1, "asymmetry": 0.0, "isotope": "43Ca", "quadrupole_coupling_size_MHz": 0.096, "highest_NQR_line_MHz": 0.021}, "Ca3": {"Vzz_1e21_V_per_m2": -0.01}, "La": {"Vzz_1e21_V_per_m2": -0.94, "asymmetry": 0.0, "isotope": "139La", "quadrupole_coupling_size_MHz": 4.7, "highest_NQR_line_MHz": 1.01}, "Al1": {"Vzz_1e21_V_per_m2": 1.31, "asymmetry": 0.0, "Vzz_axis": "along c", "isotope": "27Al", "quadrupole_coupling_size_MHz": 4.64, "highest_NQR_line_MHz": 1.39}, "Al2": {"Vzz_1e21_V_per_m2": 0.46, "asymmetry": 0.0, "Vzz_axis": "along c", "isotope": "27Al", "quadrupole_coupling_size_MHz": 1.62, "highest_NQR_line_MHz": 0.486}, "Al3": {"Vzz_1e21_V_per_m2": 0.92, "asymmetry": 0.74, "Vzz_axis": "at 34° to its shortest bond (to Al)", "isotope": "27Al", "quadrupole_coupling_size_MHz": 3.27, "highest_NQR_line_MHz": 0.903}, "Al4": {"Vzz_1e21_V_per_m2": 0.87, "asymmetry": 0.68, "Vzz_axis": "at 32° to its shortest bond (to Al)", "isotope": "27Al", "quadrupole_coupling_size_MHz": 3.08, "highest_NQR_line_MHz": 0.858}}}, "structure": {"cell": {"a": 5.673, "c": 27.807}, "sites": [["Ca", "3a", 0, 0, 0], ["Ca", "3a", 0, 0, 0.124], ["Ca", "3a", 0, 0, 0.4984], ["La", "3a", 0, 0, 0.6244], ["Al", "3a", 0, 0, 0.3118], ["Al", "3a", 0, 0, 0.8115], ["Al", "9b", 0.1664, 0.8336, 0.8945], ["Al", "9b", 0.1671, 0.8329, 0.3955]], "relaxed_in": "r²SCAN", "starting_structure": "a calculated one from the Alexandria database"}, "ground_state": {"method": "r²SCAN", "program": "dft", "energy_above_hull_meV_per_atom": 4, "magnetic_order": "none"}, "notes_on_the_results": {"notes": ["At Al2, a coarser mesh of k-points changes the gradient by 7%.", "At Al4, a coarser mesh of k-points changes the gradient by 6%.", "By Löwdin's projections, Al1's p orbital along the axis of Vzz holds 0.64 electrons, and the two across it 0.80 each on average; Al3's p orbital along the axis of Vzz holds 0.66 electrons, and the two across it 0.81 each on average; Al4's p orbital along the axis of Vzz holds 0.66 electrons, and the two across it 0.82 each on average. These counts move charge from anions to cations, so they compare only between sites with like neighbours, and to about 0.03 electron. In our tests an imbalance of under 0.2 electron followed the gradient poorly.", "At Ca1, Ca2, Ca3 and La, a coarser mesh of k-points may change the gradient by up to a quarter, or by 0.04 × 10²¹ V/m² where it is small.", "At Ca3 the asymmetry comes out as 0.00, and 43Ca's coupling and highest NQR line as 0.013 and 0.003 MHz. Only Vzz is given as a value, and it shows only that the gradient is near zero, since in a metal so small a one may be mostly the k-mesh's noise."]}, "run_times": {"this_property": ["r²SCAN single point with electric field gradients (12 atoms, 864 k-points): 11 s on 16 vCPUs (AMD EPYC).", "r²SCAN single point with electric field gradients (12 atoms, 392 k-points): 17 s on 4 vCPUs (AMD EPYC).", "r²SCAN single point (12 atoms, 392 k-points): 22 s on 4 vCPUs (AMD EPYC).", "Together these used 5.5 vCPU-minutes."]}}